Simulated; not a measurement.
{"material": "amorphous SiO₂/largely crystalline HfO₂ with an oxide layer of 50% Hg and 50% Sc", "family": "dipole layers between amorphous silica and largely crystalline hafnia", "design": {"dopant": "Sc", "codopant": "Hg", "share": 50}, "added_cations_1e14_per_cm2": {"Hg": 3.63, "Sc": 3.63}, "method": "Learned potentials made this structure. NEP89 quenched the two films, and PET-MAD relaxed them, and then, with every mass set to 25 u, melted the middle of the stack at 5000 K, held it at 3200 K for 4.5 ps, cooled it to 1400 K in 9 ps and then to 100 K, and relaxed it. r²SCAN at 500 eV (PAW, Γ point, dipole correction) then relaxed it for up to 12 steps, towards 0.12 eV/Å. Atoms tagged 0 stayed where the potentials put them, and those tagged 2 moved as one body. The undoped stacks' and crystalline oxides' values were calculated beforehand in the DFT code, with the same PAW files. A threshold shift is the vacuum step of a blank, which is the same stack with a layer of HfO₂, less this stack's.", "check_against_measurements": "This method missed its check: for six elements, differences between mean shifts were 0.32 V off, where 0.25 was allowed and predicting no change gives 0.44. That supports a large change's direction, and not its size. The other quantities are unchecked. No measured shift was compared for Hg. Measured with Sc alone, in other stacks: −0.05 V for a whole film of its oxide, with fixed charge taken out (Adachi et al., ECS Transactions 11(4), 157, 2007).", "limits": "There is no silicon channel, gate metal or fixed charge, and the layer was put at the interface by hand. The potentials have no explicit long-range electrostatics. PET-MAD's energies favour large dipoles more than r²SCAN's do, so it probably exaggerates differences between layers. The slab's free faces can set its gap. The melt's height is fixed by an assumed volume for each oxide, which the added thickness mostly repeats.", "note": "This is one small glass. Its step scatters from glass to glass by 0.6 to 1.2 V, depending on the layer, so only the mean of many is a prediction. A state's shares are as the DFT code divides it among the atoms, and another division would give other shares.", "zero_of_the_shifts": "The blank only adds HfO₂ to HfO₂, which should shift nothing, yet its vacuum step lies 0.26 ± 0.05 V from that of the stack with no layer, for an unknown cause. So the zero of these shifts is unsure by about that much, and those from the blank were mostly more negative than the measured ones.", "r2SCAN": {"vacuum_step_hafnia_less_silica_eV": -1.218, "slab_gap_eV": 2.872, "highest_filled_state_shares": {"Si": 0.0, "O": 0.94, "Hf": 0.04, "Hg": 0.01, "Sc": 0.0}, "lowest_empty_state_shares": {"Si": 0.02, "O": 0.53, "Hf": 0.04, "Hg": 0.42, "Sc": 0.0}, "threshold_shift_V": -0.255, "largest_force_left_eV_per_angstrom": 3.154, "dopants": {"Hg": {"effective_coordination_number": 2.36, "oxygen_bond_angstrom": 2.051, "share_of_its_oxygens_on_Si": 0.38, "share_of_its_oxygens_on_Hf": 0.62}, "Sc": {"effective_coordination_number": 4.58, "oxygen_bond_angstrom": 2.07, "share_of_its_oxygens_on_Si": 0.41, "share_of_its_oxygens_on_Hf": 0.65}}, "Si_O_Si_bridges": 41, "oxygens_on_one_Si": 14, "O_O_bonds": 0}, "structure_from_the_learned_potentials": {"cell_angstrom": [10.5, 10.5, 29.0], "elements": "Si Si O O O O O Si O O Si O O O Si O O O Si O O Si Si O O O O Si O O O O Si O Si O Si O Si O O O O O Si O Si Si Si O O Si Si O O O O O O Si O O O O O Si O Si Si O Si O O O O Hf O Hf Hf Hf O O O O O O Hf Hf Hf O O O Hf Hf Hf O O O O O Hf O O O O Hf Hf O O Hf O Hf O O O Hf Hf O O O Hf Hf O O Hf O Hf Hf O Hf O Hf O O O O O O O O O O O O O O Hg O O Sc Sc O Sc Sc O Hg O O Hg Hg O O", "tags": "000111010100000011001001000110110001111011011111100000000101101100010110222122122112112112122112112122221111222212121212121111222122111111112222111111111111111111", "positions_angstrom": [[7.484, 8.54, 6.259], [7.099, 0.85, 6.248], [1.597, 6.34, 5.917], [4.929, 10.339, 11.723], [3.384, 6.535, 12.169], [7.701, 10.274, 11.581], [4.735, 9.194, 8.926], [0.876, 9.473, 12.671], [6.748, 2.186, 5.382], [9.613, 2.773, 11.366], [2.865, 2.581, 6.384], [6.34, 3.605, 7.492], [8.898, 7.745, 6.306], [1.711, 3.65, 5.948], [1.023, 4.974, 6.559], [5.766, 0.5, 7.148], [4.166, 2.38, 19.685], [9.731, 6.908, 14.937], [5.43, 6.338, 6.023], [4.28, 2.982, 5.744], [6.188, 2.119, 11.684], [6.027, 9.98, 8.398], [9.657, 0.68, 8.078], [9.922, 4.74, 9.832], [5.428, 6.012, 7.638], [2.886, 7.628, 7.874], [1.308, 4.886, 8.161], [5.328, 1.454, 16.882], [1.434, 6.299, 10.411], [9.919, 5.189, 6.367], [6.44, 0.474, 9.581], [4.961, 4.274, 12.933], [6.574, 5.019, 8.275], [10.076, 2.051, 8.872], [5.82, 3.424, 5.951], [1.544, 3.137, 10.149], [6.318, 0.554, 11.195], [0.382, 9.551, 14.199], [2.292, 7.313, 11.336], [6.456, 7.503, 5.593], [3.102, 1.029, 10.222], [9.962, 4.296, 14.752], [7.07, 8.876, 7.807], [1.255, 7.925, 12.423], [4.809, 3.048, 11.917], [6.73, 5.022, 9.878], [9.005, 5.575, 14.363], [3.47, 0.608, 11.765], [8.928, 9.477, 10.743], [3.097, 2.569, 7.984], [2.08, 8.963, 5.788], [1.762, 10.338, 6.618], [2.645, 7.499, 6.269], [8.332, 1.097, 7.268], [2.472, 10.2, 8.062], [7.482, 9.965, 5.448], [10.321, 6.966, 8.318], [2.691, 8.536, 10.301], [4.007, 6.961, 5.58], [0.542, 5.801, 9.223], [6.933, 4.602, 17.932], [2.395, 1.121, 5.864], [9.28, 10.087, 9.238], [4.17, 3.38, 10.406], [0.201, 0.15, 6.948], [9.241, 6.435, 7.196], [7.943, 5.784, 7.888], [10.42, 3.088, 10.076], [3.154, 8.936, 8.796], [10.24, 9.918, 11.618], [2.981, 2.559, 9.633], [5.884, 4.93, 5.295], [5.599, 4.193, 21.688], [5.601, 7.693, 21.682], [8.126, 0.699, 21.882], [5.227, 7.575, 19.374], [8.124, 7.698, 21.879], [4.342, 0.693, 23.266], [0.249, 0.925, 19.547], [9.592, 4.195, 23.278], [2.872, 7.69, 21.873], [6.326, 0.551, 17.817], [9.831, 5.087, 17.703], [0.352, 0.706, 21.684], [8.196, 2.804, 16.361], [4.074, 7.765, 17.637], [4.344, 4.191, 23.271], [4.152, 5.882, 13.948], [3.222, 5.992, 17.247], [5.632, 2.445, 23.645], [5.887, 1.928, 15.46], [0.348, 4.193, 21.694], [9.592, 7.696, 23.266], [0.44, 7.531, 19.497], [5.633, 3.952, 19.477], [3.193, 2.439, 23.7], [5.459, 7.246, 13.899], [9.223, 7.934, 18.486], [0.384, 9.448, 23.628], [9.576, 5.873, 20.025], [1.761, 9.444, 22.161], [0.35, 7.692, 21.684], [2.876, 0.696, 21.875], [3.194, 9.441, 23.686], [6.762, 5.903, 20.09], [7.788, 9.468, 18.221], [10.01, 3.447, 16.59], [5.03, 2.997, 17.518], [8.443, 5.951, 23.699], [9.596, 0.697, 23.269], [5.603, 0.703, 21.686], [1.757, 2.443, 22.174], [8.637, 5.609, 12.764], [5.632, 9.444, 23.633], [1.575, 2.599, 20.073], [7.008, 5.946, 22.171], [6.474, 3.938, 16.089], [8.124, 4.196, 21.891], [4.253, 9.421, 19.544], [3.194, 5.946, 23.697], [8.18, 6.112, 18.595], [7.011, 9.448, 22.17], [9.288, 0.113, 18.601], [4.393, 5.66, 19.006], [2.799, 2.398, 18.2], [6.773, 2.434, 20.098], [4.341, 7.69, 23.261], [1.756, 5.94, 22.173], [8.445, 9.446, 23.697], [0.455, 4.374, 19.488], [0.383, 5.948, 23.645], [7.008, 2.447, 22.176], [7.84, 9.384, 16.164], [10.082, 2.689, 18.65], [1.254, 9.336, 19.939], [3.869, 0.799, 17.147], [2.08, 4.324, 18.0], [1.742, 0.705, 18.33], [6.747, 7.595, 18.079], [4.674, 5.134, 15.898], [8.445, 2.446, 23.705], [5.632, 5.944, 23.638], [0.384, 2.443, 23.648], [2.873, 4.192, 21.888], [3.724, 1.994, 12.573], [6.834, 9.487, 20.025], [9.137, 2.045, 13.194], [8.614, 7.894, 10.694], [1.644, 5.977, 20.093], [0.973, 7.708, 15.572], [5.38, 0.623, 19.719], [1.943, 9.312, 16.218], [2.803, 9.412, 17.972], [8.243, 5.913, 10.918], [1.474, 7.257, 17.724], [6.696, 8.166, 15.078], [2.24, 10.361, 12.483], [7.561, 5.318, 15.149], [1.079, 0.683, 15.376], [8.21, 0.675, 15.091], [2.555, 6.445, 15.246], [1.306, 2.449, 16.325]]}, "structure_after_r2SCAN": {"cell_angstrom": [10.5, 10.5, 29.0], "elements": "Si Si O O O O O Si O O Si O O O Si O O O Si O O Si Si O O O O Si O O O O Si O Si O Si O Si O O O O O Si O Si Si Si O O Si Si O O O O O O Si O O O O O Si O Si Si O Si O O O O Hf O Hf Hf Hf O O O O O O Hf Hf Hf O O O Hf Hf Hf O O O O O Hf O O O O Hf Hf O O Hf O Hf O O O Hf Hf O O O Hf Hf O O Hf O Hf Hf O Hf O Hf O O O O O O O O O O O O O O Hg O O Sc Sc O Sc Sc O Hg O O Hg Hg O O", "tags": "000111010100000011001001000110110001111011011111100000000101101100010110222122122112112112122112112122221111222212121212121111222122111111112222111111111111111111", "positions_angstrom": [[7.484, 8.54, 6.259], [7.099, 0.85, 6.248], [1.597, 6.34, 5.917], [5.099, 10.369, 11.753], [3.547, 6.486, 11.848], [7.854, 10.274, 11.602], [4.735, 9.194, 8.926], [1.007, 9.581, 12.541], [6.748, 2.186, 5.382], [9.558, 2.452, 11.239], [2.865, 2.581, 6.384], [6.34, 3.605, 7.492], [8.898, 7.745, 6.306], [1.711, 3.65, 5.948], [1.023, 4.974, 6.559], [5.766, 0.5, 7.148], [4.645, 2.375, 19.128], [10.113, 7.267, 14.508], [5.43, 6.338, 6.023], [4.28, 2.982, 5.744], [6.341, 2.158, 11.494], [6.027, 9.98, 8.398], [9.657, 0.68, 8.078], [9.97, 4.658, 9.839], [5.428, 6.012, 7.638], [2.886, 7.628, 7.874], [1.308, 4.886, 8.161], [5.839, 1.574, 16.364], [1.286, 6.404, 10.493], [9.919, 5.189, 6.367], [6.554, 0.407, 9.576], [5.316, 4.302, 12.709], [6.574, 5.019, 8.275], [10.076, 2.051, 8.872], [5.82, 3.424, 5.951], [1.603, 3.088, 10.213], [6.489, 0.557, 11.176], [0.427, 9.942, 14.001], [2.334, 7.343, 11.306], [6.456, 7.503, 5.593], [3.344, 1.069, 10.146], [10.743, 4.725, 14.327], [7.07, 8.876, 7.807], [1.602, 8.034, 12.619], [4.999, 3.087, 11.73], [6.724, 5.002, 9.877], [9.542, 5.854, 14.039], [3.666, 0.675, 11.692], [8.985, 9.452, 10.677], [3.097, 2.569, 7.984], [2.08, 8.963, 5.788], [1.762, 10.338, 6.618], [2.645, 7.499, 6.269], [8.332, 1.097, 7.268], [2.472, 10.2, 8.062], [7.482, 9.965, 5.448], [10.321, 6.966, 8.318], [2.647, 8.579, 10.288], [4.007, 6.961, 5.58], [0.537, 5.798, 9.235], [7.563, 4.412, 17.376], [2.395, 1.121, 5.864], [9.285, 10.067, 9.189], [4.233, 3.48, 10.31], [0.201, 0.15, 6.948], [9.241, 6.435, 7.196], [7.943, 5.784, 7.888], [10.487, 3.033, 10.074], [3.154, 8.936, 8.796], [10.42, 9.695, 11.392], [3.049, 2.589, 9.606], [5.884, 4.93, 5.295], [6.074, 4.175, 21.091], [6.076, 7.675, 21.084], [8.601, 0.682, 21.285], [5.748, 7.631, 18.797], [8.598, 7.68, 21.282], [4.817, 0.675, 22.668], [0.772, 0.859, 18.925], [10.067, 4.177, 22.68], [3.347, 7.672, 21.275], [6.87, 0.648, 17.232], [10.435, 5.231, 17.175], [0.826, 0.688, 21.087], [9.234, 2.808, 15.227], [4.624, 7.788, 17.025], [4.818, 4.173, 22.674], [4.568, 5.986, 13.51], [3.66, 6.082, 16.798], [6.107, 2.427, 23.048], [6.58, 2.125, 15.021], [0.823, 4.175, 21.097], [10.067, 7.678, 22.669], [0.897, 7.554, 18.944], [6.13, 3.946, 18.95], [3.668, 2.421, 23.103], [6.038, 7.195, 13.217], [9.692, 7.948, 17.963], [0.859, 9.43, 23.031], [9.998, 5.866, 19.487], [2.235, 9.426, 21.564], [0.825, 7.674, 21.086], [3.351, 0.678, 21.278], [3.668, 9.423, 23.089], [7.238, 5.892, 19.457], [8.272, 9.418, 17.658], [11.023, 3.68, 16.101], [5.426, 3.107, 16.962], [8.917, 5.933, 23.102], [10.07, 0.679, 22.671], [6.078, 0.685, 21.089], [2.231, 2.425, 21.577], [9.036, 5.63, 12.497], [6.106, 9.426, 23.036], [2.012, 2.564, 19.451], [7.483, 5.928, 21.573], [6.864, 4.132, 15.58], [8.598, 4.178, 21.294], [4.718, 9.448, 18.887], [3.668, 5.928, 23.099], [8.666, 6.099, 17.993], [7.486, 9.43, 21.572], [9.743, 0.157, 17.958], [4.876, 5.675, 18.437], [3.273, 2.424, 17.626], [7.252, 2.416, 19.487], [4.816, 7.672, 22.663], [2.231, 5.922, 21.576], [8.92, 9.429, 23.1], [0.887, 4.383, 18.996], [0.857, 5.93, 23.048], [7.483, 2.429, 21.579], [8.318, 9.389, 15.554], [10.689, 2.695, 17.836], [1.675, 9.39, 19.317], [4.406, 0.867, 16.544], [2.434, 4.352, 17.384], [2.216, 0.716, 17.618], [7.245, 7.567, 17.434], [5.259, 5.291, 15.436], [8.919, 2.428, 23.107], [6.107, 5.927, 23.04], [0.859, 2.425, 23.05], [3.347, 4.174, 21.291], [3.921, 2.076, 12.48], [7.28, 9.41, 19.404], [9.574, 3.013, 13.231], [8.54, 7.907, 10.6], [2.099, 5.96, 19.451], [1.524, 7.859, 15.031], [5.837, 0.641, 19.139], [2.684, 9.367, 15.371], [3.299, 9.393, 17.252], [8.211, 5.983, 10.815], [2.006, 7.466, 17.168], [7.219, 8.322, 14.282], [2.341, 10.498, 12.299], [8.21, 5.426, 14.92], [1.677, 0.895, 14.905], [8.919, 0.817, 15.321], [3.027, 6.437, 14.81], [2.231, 2.686, 15.616]]}, "run_times": ["melt and quench of 2 cells with the learned potential PET-MAD, 64 runs (162 atoms): 2,800 to 8,957 s each on 4 vCPUs (AMD EPYC, Intel Xeon).", "r²SCAN relaxation, 122 runs (162 atoms): 133 to 1,452 s each on 16 vCPUs (AMD EPYC, Intel Xeon).", "HSE06 single point, 2 runs (162 atoms): 422 to 810 s each on 16 vCPUs (AMD EPYC, Intel Xeon)."]}